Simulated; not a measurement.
{"formula": "Cs2CoPt2Se4", "space_group": "Fmmm", "property": "refractive index and optical absorption", "method": {"name": "r²SCAN+rVV10 by independent particles, moved to HSE06's gap, without excitons, local fields, phonons or spin–orbit coupling", "program": "dft", "known_error": "We have no test on magnets, and in our tests on 54 other crystals with direct gaps over 1.2 eV, it missed the refractive index measured below the gap by 3% on average."}, "notes": ["In a magnet one shift for all transitions is crude, and those within an ion's own shell, which colour many such crystals, are missing. Its magnetic order, with its orbitals, has less symmetry than the given structure, and so adds to any difference between polarisations. Domains, or warmth, would average that part out. If p, d or f levels of Pt form a band edge, spin–orbit coupling mixes them, which can brighten a weak or forbidden transition, though not one that parity forbids, and can shrink the spread between polarisations.", "HSE06 can open a false gap in a magnetic chalcogenide, pnictide or intermetallic compound of V, Cr, Fe, Co or Ni that is really a metal, or make a real gap far too wide: in one of our tests three times the measured one.", "The onsets share the error of HSE06's gap. In our tests on 44 magnetic insulators of 3d metals, HSE06 missed the measured gap, mostly an edge of absorption, by 0.7 eV on average, and was usually too wide.", "The remaining notes are on the crystal's structure and ground state.", "r²SCAN's large moments can open a gap in a chalcogenide or pnictide of Fe, Co or Ni that is really a metal, as FeSe is, though a real gap may also be over twice as wide.", "r²SCAN+rVV10 can choose the wrong magnetic order, or give one to a crystal that really has none."], "caution": "Some of these results are doubtful; see the notes after them.", "structure": {"cell": {"a": 6.671, "b": 10.647, "c": 14.231}, "sites": [["Cs", "8i", 0, 0, 0.3467], ["Co", "4a", 0, 0, 0], ["Pt", "8e", 0.25, 0.25, 0], ["Se", "16m", 0, 0.1651, 0.111]], "relaxed_in": "r²SCAN+rVV10", "starting_structure": "a calculated one, made by putting other elements into a structure from the Materials Project or the Crystallography Open Database and relaxing it with the learned potential PET-OMat"}, "values": {"refractive_index_at_long_wavelengths": 2.57, "electronic_permittivity": 6.58, "refractive_index_at_589_nm": 2.95, "refractive_index_at_589_nm_by_polarisation": {"along a": 3.06, "along b": 2.94, "along c": 2.84}, "birefringence_at_long_wavelengths": 0.191, "birefringence_at_589_nm": 0.242, "abbe_number": null, "onset_of_direct_absorption_at_1_per_μm_eV": 2.01, "onset_above_band_gap_eV": 0.13, "onset_of_direct_absorption_at_10_per_μm_eV": 2.62, "direct_absorption_at_589_nm_per_μm": 2.1, "efficiency_of_an_ideal_solar_cell_0.5_μm_thick_by_direct_absorption_percent": 20.5}, "ground_state": {"method": "r²SCAN+rVV10", "program": "dft", "energy_above_hull_meV_per_atom": 34, "magnetic_order": "antiferromagnetic"}, "notes_on_the_results": {"notes": ["Every transition is moved up by 0.95 eV, which makes the least direct gap 1.98 eV, as in HSE06. The band gap in HSE06 is 1.88 eV, and without phonons nothing is absorbed between the two.", "The transition across r²SCAN+rVV10's least direct gap is forbidden or nearly so: its Kane energy 2|p|²/m is under 0.01 eV. The first transition at that point whose mean Kane energy is 1 eV or more lies 2.01 eV higher.", "Some polarisation reaches 1 per μm at 1.98 eV, and at 2.25 eV all of them do, a spread of 0.26 eV. By axis, it is first reached at 2.19 eV along a, 2.20 eV along b and 1.98 eV along c.", "Up to 9 eV, the mean ε₂, smoothed by 0.1 eV, has peaks of 9.0 at 4.0 eV and 6.2 at 6.4 eV.", "Light of 589 nm lies above the direct gap, so the index there is the real part of a complex one, which we haven't tested and which can change fast with the wavelength. The mean index rises by 0.2379 from 656 to 486 nm, for an Abbe number of 8.2, which doesn't count, since the crystal absorbs at or near those wavelengths.", "Sunlight (AM1.5G) offers 17.5 mA/cm² above the band gap of 1.88 eV, of which a film 500 nm thick on a mirror, with no reflection at its front, absorbs 14.2 by direct transitions. With only the radiative loss of a perfect absorber with that gap, a film's efficiency would be 20.5%.", "The order of its spins splits polarisations that the given structure makes alike, so the spread of the onsets is unsure, and the birefringence may owe something to that order.", "The remaining notes are on the crystal's structure and ground state.", "In its magnetic order, a distortion strains the crystal by up to 2.4% and shifts atoms by up to 0.04 Å, which is averaged out in the structure that is given."]}, "run_times": {"this_property": ["HSE06 single point with band energies (18 atoms, 18 k-points, bands at 9 k-points, spin-polarised): 90 s on 32 vCPUs (Intel Xeon).", "r²SCAN+rVV10 single point with independent-particle optics (18 atoms, 90 k-points, 255 bands, k·p interpolation between the k-points, spin-polarised): 4.6 min on 16 vCPUs (Intel Xeon).", "r²SCAN+rVV10 single point with independent-particle optics (18 atoms, 90 k-points, 1 k-point for the optics, 58 empty bands, spin-polarised): 3.2 min on 16 vCPUs (Intel Xeon).", "Together these used 2.9 vCPU-hours."]}}